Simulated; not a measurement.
{"formula": "ScTi3As2", "space_group": "I4mm", "property": "magnetic moments under pressure", "method": {"name": "r²SCAN, from cells of slightly less and more volume with the shape and atoms relaxed, at 0 K", "program": "dft", "known_error": "In our tests of r²SCAN on three strongly magnetic metals, the net moment's fall with pressure was within 12% of the measured one in two of them, but three times too small in YFe₂, and in 29 crystals whose d ln m/d ln V was 1 or more, another meta-GGA found no magnetic order in half, and typically differed by a factor of two in the rest."}, "caution": "The crystal's structure or ground state is in some doubt; see the notes after the results.", "structure": {"cell": {"a": 3.746, "c": 14.437}, "sites": [["Sc", "2a", 0, 0, 0], ["Ti", "2a", 0, 0, 0.3543], ["Ti", "4b", 0, 0.5, 0.1817], ["As", "2a", 0, 0, 0.5445], ["As", "2a", 0, 0, 0.8148]], "relaxed_in": "r²SCAN", "starting_structure": "a calculated one, made by putting other elements into a structure from the Materials Project or the Crystallography Open Database and relaxing it with the learned potential PET-OMat"}, "values": {"log_moment_slope_with_log_volume": 2.62, "hydrostatic_bulk_modulus_GPa": 123}, "ground_state": {"method": "r²SCAN", "program": "dft", "energy_above_hull_meV_per_atom": 14, "magnetic_order": "antiferromagnetic"}, "notes_on_the_results": {"notes": ["With 2% less and more volume (steps of 0.02 in ln V), and the shape and atoms relaxed, in the same magnetic order, the pressure changes by +2.57 and −2.36 GPa, which is a bulk modulus of 123 GPa. Each 1% of volume changes a by 0.37% and c by 0.25%.", "The integral of the spin density's size, which is 0.23 μB per atom, changes by −5.08% when squeezed and by +5.39% when stretched, so d ln m/d ln V is 2.62.", "The remaining notes are on the crystal's structure and ground state.", "Only some starts reach its moments, and DFT often gives such a metal moments that the real one lacks, so this one's may not be real.", "In its magnetic order, a distortion shifts atoms by up to 0.01 Å, which is averaged out in the structure that is given."]}, "run_times": {"this_property": ["r²SCAN relaxation in a fixed cell, 7 runs (24 atoms, 245 k-points, spin-polarised): from 3.4 min (3 steps) to 8.5 min (5 steps) on 16 vCPUs (AMD EPYC), summing to 38 min."]}}